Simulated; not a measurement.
{"formula": "KTlFe2Br8", "space_group": "P-1", "property": "band gap", "method": {"name": "HSE06, without phonons or spin–orbit coupling, but for the values that name the coupling", "program": "dft", "known_error": "In our tests on 44 magnetic insulators of 3d metals, HSE06 missed the measured gap, mostly an edge of absorption, by 0.7 eV on average, and was usually too wide."}, "notes": ["Whether the gap is direct is judged in the zone of the magnetic cell, which is twice as large as the crystal's primitive cell and folds its bands.", "Excitations within a partly filled d shell can absorb light far below this gap.", "That is with the moments along c, and is only an estimate, since a magnet's band edges may be other states in the two methods.", "The remaining notes are on the crystal's structure and ground state.", "r²SCAN+U+rVV10 can choose the wrong magnetic order, or give one to a crystal that really has none."], "structure": {"cell": {"a": 6.153, "b": 6.61, "c": 10.972, "alpha": 89.76, "beta": 89.98, "gamma": 70.42}, "sites": [["K", "1a", 0, 0, 0], ["Tl", "1b", 0, 0, 0.5], ["Fe", "2i", 0.4714, 0.4166, 0.2509], ["Br", "2i", 0.1332, 0.629, 0.748], ["Br", "2i", 0.2539, 0.7869, 0.2491], ["Br", "2i", 0.4033, 0.2614, 0.4337], ["Br", "2i", 0.4056, 0.2589, 0.069]], "relaxed_in": "r²SCAN+U+rVV10 (U = 2.5 eV on Fe)", "starting_structure": "a calculated one from the Alexandria database"}, "values": {"band_gap_eV": 2.95, "gap_type": "indirect, but nearly direct", "least_direct_gap_eV": 2.96, "band_gap_with_spin_orbit_eV": 2.9, "sizes_of_the_largest_moments_within_atomic_spheres_μB": {"Fe": 3.93, "Br": 0.14}}, "ground_state": {"method": "r²SCAN+U+rVV10", "program": "dft", "energy_above_hull_meV_per_atom": 39, "band_gap_eV": 2.15, "band_gap_with_spin_orbit_eV": 2.1, "magnetic_order": "antiferromagnetic"}, "notes_on_the_results": {"notes": ["The gap with spin–orbit coupling is HSE06's, less the 0.05 eV that the coupling takes from the gap in r²SCAN+U+rVV10 on this structure.", "The remaining notes are on the crystal's structure and ground state.", "The crystal's relaxation began in space group C2/m with 12 atoms in the primitive cell, and didn't keep that symmetry."]}, "run_times": {"this_property": ["HSE06 single point with band energies (24 atoms, 8 k-points, bands at 9 k-points, spin-polarised): 2.2 min on 32 vCPUs (Intel Xeon)."]}}